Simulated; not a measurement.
{"formula": "BaY2ZnO5", "space_group": "Pnma", "property": "the electronic and static permittivities, Born charges and optical vibrations at Γ", "method": {"name": "the dielectric response, starting from the crystal as relaxed in HSE06", "program": "our DFT code", "run_in": "HSE06", "by_quantity": ["birefringence: HSE06, of the electrons alone, at long wavelengths; in size", "refractive index: HSE06, of the electrons alone, at long wavelengths"], "in_general": "Perturbation theory gives the electronic permittivity and, except in most magnets, the Born charges. Where it can't take the ground state's functional, another stands in. Harmonic vibrations give the ions' part. Against measurements, r²SCAN's electronic permittivity was typically 5% off (HSE06's 2%), at worst 31% high or 66% low, and the top frequency 3%. Across 120 crystals, r²SCAN's static permittivity was typically 4% off below 20, and 21% above. Our DFT code gives the electrons' response and force constants. A repeat uses VASP. Our own scripts take slopes where runs give only forces or Berry phases, impose symmetry and sum rules, find the modes, and apply Gonze and Lee's formulas.", "caveats": ["Our DFT code calculated the response to a field and the vibrations at Γ by perturbation theory in HSE06, for the relaxed crystal. The force constants come from a coarser k-mesh than usual, and are corrected by the change that r²SCAN shows between the two. The field's k-mesh was a little too coarse. So the response is corrected by two thirds of the change that r²SCAN shows from that mesh to a converged one, since HSE06's electronic permittivity changed by about that share in our tests.", "Those differ slightly, which adds to the error of any difference between the runs, and can by itself fail a check."]}, "values": {"electronic_permittivity": 3.97, "static_permittivity": 20.3, "refractive_index": 1.993, "birefringence": 0.017, "lowest_optical_vibration_at_Γ_in_cm⁻¹": 56, "highest_vibration_at_Γ_without_the_longitudinal_shift_in_cm⁻¹": 609, "highest_vibration_at_Γ_with_the_longitudinal_shift_in_cm⁻¹": 610}, "structure": {"cell": {"a": 12.308, "b": 5.697, "c": 7.078}, "sites": [["Ba", "4c", 0.1009, 0.25, 0.0771], ["Y", "4c", 0.2081, 0.25, 0.6192], ["Y", "4c", 0.4258, 0.25, 0.8989], ["Zn", "4c", 0.35, 0.25, 0.3087], ["O", "4c", 0.3998, 0.25, 0.5739], ["O", "8d", 0.0662, 0.5024, 0.664], ["O", "8d", 0.2249, 0.4987, 0.3575]], "relaxed_in": "HSE06", "starting_structure": "a measured one from the Crystallography Open Database"}, "notes_on_the_results": {"notes": ["Our DFT code calculated the response to a field and the vibrations at Γ by perturbation theory in HSE06, for the relaxed crystal. The force constants come from a coarser k-mesh than usual, and are corrected by the change that r²SCAN shows between the two. The field's k-mesh was a little too coarse. So the response is corrected by two thirds of the change that r²SCAN shows from that mesh to a converged one, since HSE06's electronic permittivity changed by about that share in our tests. Uncorrected, its mean is 3.94.", "Electronic permittivity ε∞, with the ions held: 4.01 along a, 3.97 along b and 3.94 along c, with a mean of 3.97. Well below the gap and above the vibrations, the mean gives a refractive index of 1.993, and the birefringence is 0.017.", "Born charges in e, as means over directions, with their range over an element's sites: Ba +2.77, Y +3.65 to +3.76, Zn +2.10, O −2.48 to −2.42.", "Static permittivity, with the ions free and the cell held: 19.1 along a, 22.1 along b and 19.7 along c, with a mean of 20.3. Of the 16.3 that the ions add to the mean, 1.87 comes from the vibration at 304 cm⁻¹ (kinetic energy 49% Y and 48% O), 1.77 from that at 92 cm⁻¹ (47% O and 41% Ba) and 1.63 from that at 213 cm⁻¹ (91% O). The lowest vibration that adds 0.1 or more is at 71 cm⁻¹ (84% Ba and 13% Y), and adds 0.20. The polar vibrations' mean frequency, weighted by what each adds and taken over inverse squares, is 145 cm⁻¹.", "Optical vibrations at Γ, without the longitudinal shift, run from 56 to 609 cm⁻¹, and number 105. The lowest one's kinetic energy is 34% Y, 28% O, 27% Ba and 11% Zn, and the highest one's 99% O. With the field that a long polar wave brings, the highest frequency in any direction is 610 cm⁻¹, and that vibration's kinetic energy is 90% O."]}, "run_times": {"this_calculation": ["Our DFT code, HSE06 DFPT Γ-point phonons with their ground state (36 atoms, 8 k-points): 12 min on 16 vCPUs (AMD EPYC).", "Our DFT code, r²SCAN DFPT Γ-point phonons with their ground state, 2 runs (36 atoms): 41 s (8 k-points) and 2.6 min (24 k-points) on 16 vCPUs.", "Our DFT code, HSE06 single point (36 atoms, 6 k-points): 27 s on 16 vCPUs (Intel Xeon).", "Our DFT code, HSE06 DFPT permittivity and Born charges with their ground state (36 atoms, 6 k-points): 16 min on 16 vCPUs (AMD EPYC).", "Our DFT code, r²SCAN DFPT permittivity and Born charges with their ground state (36 atoms, 6 k-points): 59 s on 16 vCPUs (AMD EPYC).", "Our DFT code, r²SCAN DFPT permittivity and Born charges with their ground state (36 atoms, 24 k-points, further k-points of its own for the field's response): 43 s on 16 vCPUs (AMD EPYC).", "Together these used 8.9 vCPU-hours."]}}